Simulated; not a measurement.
{"formula": "Nb2PdSe5", "space_group": "C2/m", "property": "band gap", "method": {"name": "HSE06, without phonons or spin–orbit coupling", "program": "dft", "known_error": "In our tests HSE06 closed several narrow gaps, of up to 0.3 eV, and an optical one of 0.75 eV. A zero can also be false where the real crystal has a lower symmetry."}, "notes": ["The calculation keeps the crystal's symmetry, so it could miss a gap that needs orbitals or charges to order, or atoms to pair."], "structure": {"cell": {"a": 13.077, "b": 3.436, "c": 15.946, "beta": 103.34}, "sites": [["Pd", "2a", 0, 0, 0], ["Pd", "2c", 0, 0, 0.5], ["Nb", "4i", 0.1473, 0, 0.3754], ["Nb", "4i", 0.4266, 0, 0.8187], ["Se", "4i", 0.0758, 0, 0.8733], ["Se", "4i", 0.1703, 0, 0.1045], ["Se", "4i", 0.2532, 0, 0.7004], ["Se", "4i", 0.3519, 0, 0.4924], ["Se", "4i", 0.4973, 0, 0.3171]], "relaxed_in": "r²SCAN", "starting_structure": "a guess, made by putting other elements into another crystal's structure, and relaxing or resizing it with learned potentials"}, "values": {"band_gap_eV": 0.0}, "measured": ["Measured: band gap 0 eV (a metal, no gap)."], "ground_state": {"method": "r²SCAN", "program": "dft", "energy_above_hull_meV_per_atom": 9, "band_gap_eV": 0.0, "magnetic_order": "none"}, "run_times": {"this_property": ["HSE06 single point with band energies (16 atoms, 48 k-points, bands at 8 k-points): 42 s on 16 vCPUs (AMD EPYC).", "HSE06 single point (16 atoms, 48 k-points): 42 s on 16 vCPUs (AMD EPYC).", "Together these used 22 vCPU-minutes."]}}